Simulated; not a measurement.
{"material": "LuNi4Sn", "space_group": "F-43m (216)", "method": "Plane-wave PAW DFT in our DFT code, on a perfect, fully ordered crystal, which may really be disordered, or stable only at another pressure or temperature. The main method, r²SCAN, relaxed it at 0 K within its space group, and searched its primitive cell for a lower electronic or magnetic state. Its Fermi surface is in r²SCAN, PBEsol, LAK (the meta-GGA of Lebeda, Aschebrock and Kümmel), HSE06 and r²SCAN with spin–orbit coupling, all from that structure and any moments, with no further search. Spin–orbit coupling is left out unless it's named. The interpolated bands were cut into sheets at a row of energies, for a thermal mean at 295 K, and Chambers's formula was summed over the electrons' semiclassical orbits on them, without magnetic breakdown. Except in any section on phonons, the scattering isn't calculated. Every state is assumed to have either the same mean free path λ or the same relaxation time, whose size then cancels from the weak-field Hall coefficient. In r²SCAN with spin–orbit coupling the sheets are the program's coarser ones, since the run with the usual ones failed. The Hall tensors for assumed scattering in r²SCAN, PBEsol, LAK, HSE06 and r²SCAN with spin–orbit coupling, at 295 K, and any bands' parts of them, come instead from further runs, in which our own code summed the weak-field limit of Chambers's formula over the sheets' triangles, with no orbits. Those sheets were cut at the usual accuracy.", "definitions": "The Hall tensor R is that of E = (R B) × J, and is negative for electrons. Its mean is a third of its trace. The Hall density is 1/|eR|, from that mean, and counts the carriers only for a single round pocket. ρλ is the resistivity times an equal path, and its mean is that of the mean conductivity. The Hall mobility is the size of the mean R over the mean resistivity, so in an anisotropic metal it mixes directions. It's left out where the anisotropy is extreme, or puts it above the mobility for every choice of axes. The ballistic conductance is per area of the named plane. x lies along a, y in the plane of a and b, and z at right angles to both.", "tests": "Our tests, as shares of a Hall tensor's largest component (or of 0.5e-10 m³/C, if that is more), for assumed scattering: in the main method, finer meshes and sheets moved about 4,000 metals' tensors at 0 K by a median 0.3%, about one in 100 by over 10%, and the worst by 56%. Our own sum over the triangles stands in for the orbits where the usual sheets failed, where ρλ differs over tenfold between directions, or where the tensors at 0 and 295 K lie very far apart. In PBEsol, VASP with BoltzTraP2 repeated 131 cells of up to 8 atoms within a median 2.5% for equal paths and 5% for equal times, though a tenth were over about 20% off, and the worst 73%. The finer settings moved the mean transverse magnetoresistance at 100 T nm by a median 0.3% of itself and up to 20%, where it's over 0.001%. HSE06's k-mesh is twice as coarse as the others', and neither it nor the phonons' meshes were tested.", "lab_check": "Our Hall coefficients missed their lab check, which was fixed beforehand for equal paths. In 15 nonmagnetic compounds at room temperature, two of them silicides and none an aluminide, the main method's differed from the measured ones by a median 59%, with one sign wrong, and 5 of 14 elements' signs were wrong too. For equal times the compounds' differed by 57%, with no sign wrong. With the phonons' own scattering they differed by 39%, with no sign wrong, in the 14 that gave a value. Most of the measurements are of films or were read off figures, and three doubtful ones were left out. Other studies of three of our worst misses, which we looked for only afterwards, differ from those used by up to tenfold and lie nearer to ours, so these figures may overstate our errors up to twofold.", "doubts": ["Some of these results are doubtful; see the notes after them."], "with_the_phonons'_scattering": "Its phonons weren't calculated, so its stability is unchecked too.", "Hall_coefficient_at_295_K_for_assumed_scattering_1e-10_m3_C": {"r²SCAN": {"equal_mean_free_paths": 0.335, "equal_relaxation_times": 1.57}, "PBEsol": {"equal_mean_free_paths": -0.384, "equal_relaxation_times": 1.32}, "LAK": {"equal_mean_free_paths": 1.76, "equal_relaxation_times": 2.47}, "HSE06": {"equal_mean_free_paths": 2.03, "equal_relaxation_times": 2.32}, "r²SCAN with spin–orbit coupling": {"equal_mean_free_paths": 0.777, "equal_relaxation_times": 2.3}}, "its_mean_for_equal_paths": {"sign": "The methods disagree on its sign.", "range_across_methods_1e-10_m3_C": 2.41, "as_percent_of_their_mean_size": 230.0, "equal_times_give_the_opposite_sign_in": ["PBEsol"]}, "from_that_mean": {"r²SCAN": {"sign": "as of holes", "Hall_density_1e22_per_cm3": 18.6, "Hall_density_per_atom": 2.58, "Hall_mobility_for_each_nm_of_path_cm2_V_s": 0.212}, "LAK": {"sign": "as of holes", "Hall_density_1e22_per_cm3": 3.54, "Hall_density_per_atom": 0.491, "Hall_mobility_for_each_nm_of_path_cm2_V_s": 1.15}, "HSE06": {"sign": "as of holes", "Hall_density_1e22_per_cm3": 3.07, "Hall_density_per_atom": 0.425, "Hall_mobility_for_each_nm_of_path_cm2_V_s": 1.33}, "r²SCAN with spin–orbit coupling": {"sign": "as of holes", "Hall_density_1e22_per_cm3": 8.03, "Hall_density_per_atom": 1.11, "Hall_mobility_for_each_nm_of_path_cm2_V_s": 0.488}}, "by_band_in_r²SCAN_for_equal_paths": {"about": "The bands near the Fermi level, upwards in energy, but for those with next to no part. Two that a screw axis sticks together on a face of the zone count as one.", "bands": [{"percent_of_the_conductivity": 1.4, "part_of_the_mean_Hall_coefficient_1e-10_m3_C": 0.669}, {"percent_of_the_conductivity": 9.5, "part_of_the_mean_Hall_coefficient_1e-10_m3_C": 1.75}, {"percent_of_the_conductivity": 88.9, "part_of_the_mean_Hall_coefficient_1e-10_m3_C": -2.06}, {"percent_of_the_conductivity": 0.2, "part_of_the_mean_Hall_coefficient_1e-10_m3_C": -0.033}]}, "magnetoresistance": {"about": "The rise of the resistivity in a field, in % and to no finer than 0.001, for equal paths. It depends only on the field times the path. A mean is over fields and currents along x, y and z. These values have no lab check.", "transverse_mean": {"r²SCAN": {"100 T nm": 2.3, "1000 T nm": 44.0}, "PBEsol": {"100 T nm": 2.2, "1000 T nm": 45.0}, "LAK": {"100 T nm": 2.2, "1000 T nm": 43.0}, "HSE06": {"100 T nm": 1.9, "1000 T nm": 43.0}, "r²SCAN with spin–orbit coupling": {"100 T nm": 2.1, "1000 T nm": 42.0}}, "longitudinal_mean": {"r²SCAN": {"100 T nm": 1.2, "1000 T nm": 19.0}, "PBEsol": {"100 T nm": 1.2, "1000 T nm": 21.0}, "LAK": {"100 T nm": 1.0, "1000 T nm": 17.0}, "HSE06": {"100 T nm": 0.79, "1000 T nm": 17.0}, "r²SCAN with spin–orbit coupling": {"100 T nm": 1.2, "1000 T nm": 19.0}}}, "Fermi_surface": {"r²SCAN": {"rho_lambda_1e-16_ohm_m2": 15.8, "mean_speed_1e5_m_s": 2.93, "ballistic_conductance_1e15_S_m2": {"(001)": 0.455, "(110)": 0.481, "(111)": 0.489}}, "PBEsol": {"rho_lambda_1e-16_ohm_m2": 15.8, "mean_speed_1e5_m_s": 2.73, "ballistic_conductance_1e15_S_m2": {"(001)": 0.456, "(110)": 0.48, "(111)": 0.486}}, "LAK": {"rho_lambda_1e-16_ohm_m2": 15.3, "mean_speed_1e5_m_s": 2.96, "ballistic_conductance_1e15_S_m2": {"(001)": 0.467, "(110)": 0.495, "(111)": 0.505}}, "HSE06": {"rho_lambda_1e-16_ohm_m2": 15.3, "mean_speed_1e5_m_s": 4.57, "ballistic_conductance_1e15_S_m2": {"(001)": 0.468, "(110)": 0.497, "(111)": 0.505}}, "r²SCAN with spin–orbit coupling": {"rho_lambda_1e-16_ohm_m2": 15.9, "mean_speed_1e5_m_s": 2.84, "ballistic_conductance_1e15_S_m2": {"(001)": 0.45, "(110)": 0.477, "(111)": 0.485}}}, "at_0_K": {"Hall_coefficient_1e-10_m3_C": {"r²SCAN": {"equal_mean_free_paths": 2.08, "equal_relaxation_times": 1.31}}, "largest_change_of_a_component_with_finer_meshes_and_sheets_in_r²SCAN": {"equal_mean_free_paths": {"1e-10_m3_C": 0.013, "percent_of_the_largest_component": 0.6}, "equal_relaxation_times": {"1e-10_m3_C": 0.01, "percent_of_the_largest_component": 0.8}}}, "copper_calculated_likewise": {"Hall_coefficient_at_295_K_1e-10_m3_C": {"with_the_phonons'_scattering": {"r²SCAN": -0.399, "PBEsol": -0.389, "RPBE": -0.477}, "equal_mean_free_paths": {"r²SCAN": -0.357, "PBEsol": -0.358, "LAK": -0.35, "HSE06": -0.375}, "equal_relaxation_times": {"r²SCAN": -0.452, "PBEsol": -0.453, "LAK": -0.444, "HSE06": -0.472}}, "transverse_magnetoresistance_at_100_T_nm_percent": {"r²SCAN": 0.027, "PBEsol": 0.027, "LAK": 0.027, "HSE06": 0.028}}, "structure_in_r²SCAN": {"conventional_cell": {"lengths_A": [6.927, 6.927, 6.927], "angles_deg": [90.0, 90.0, 90.0]}, "primitive_vectors_A": [[0.0, 3.4635, 3.4635], [3.4635, 0.0, 3.4635], [3.4635, 3.4635, 0.0]], "fractional_sites": [["Lu", 0.0, 0.0, 0.0], ["Ni", 0.6246, 0.6246, 0.6246], ["Ni", 0.6246, 0.6246, 0.1261], ["Ni", 0.6246, 0.1261, 0.6246], ["Ni", 0.1261, 0.6246, 0.6246], ["Sn", 0.25, 0.25, 0.25]]}, "notes_on_the_results": {"doubts": ["In HSE06 the program warned of a possible lower state, with a gap or unpaired spins, though true metals can get that warning too. None was searched for.", "In r²SCAN its bands' parts of the mean Hall coefficient for equal paths nearly cancel, so unequal scattering could change even its sign.", "In r²SCAN and PBEsol the Hall tensor's terms change sharply with energy, which our row of energies may not resolve, so at 295 K it may be 10% off or more."]}, "run_times": ["r²SCAN relaxation of the crystal, with a search for lower electronic states, in our DFT code (6 atoms): 104 s on 32 vCPUs (Intel Xeon).", "r²SCAN Fermi sheets at 295 K, with their orbits in a magnetic field, in our DFT code (6 atoms): 288 s on 16 vCPUs (Intel Xeon).", "r²SCAN Fermi sheets at 0 K, with their orbits in a magnetic field, in our DFT code, 2 runs (6 atoms): 25 to 49 s each on 16 vCPUs (AMD EPYC 9755, Intel Xeon).", "PBEsol Fermi sheets at 295 K, with their orbits in a magnetic field, in our DFT code (6 atoms): 170 s on 16 vCPUs (AMD EPYC 9755).", "LAK Fermi sheets at 295 K, with their orbits in a magnetic field, in our DFT code (6 atoms): 225 s on 16 vCPUs (Intel Xeon).", "HSE06 Fermi sheets at 295 K, with their orbits in a magnetic field, in our DFT code (6 atoms): 303 s on 16 vCPUs (Intel Xeon).", "r²SCAN with spin–orbit coupling Fermi sheets at 295 K, with their orbits in a magnetic field, in our DFT code, in which at least one calculation stopped for want of memory: 406 s on 16 vCPUs (Intel Xeon).", "r²SCAN with spin–orbit coupling Fermi sheets at 295 K, with their orbits in a magnetic field, in our DFT code (6 atoms): 81 s on 16 vCPUs (Intel Xeon).", "r²SCAN Fermi sheets at 295 K, for the sum over their triangles, in our DFT code (6 atoms): 124 s on 16 vCPUs (Intel Xeon).", "PBEsol Fermi sheets at 295 K, for the sum over their triangles, in our DFT code (6 atoms): 218 s on 16 vCPUs (Intel Xeon).", "LAK Fermi sheets at 295 K, for the sum over their triangles, in our DFT code (6 atoms): 168 s on 16 vCPUs (Intel Xeon).", "HSE06 Fermi sheets at 295 K, for the sum over their triangles, in our DFT code (6 atoms): 191 s on 16 vCPUs (AMD EPYC).", "r²SCAN with spin–orbit coupling Fermi sheets at 295 K, for the sum over their triangles, in our DFT code, in which at least one calculation stopped for want of memory: 80 s on 16 vCPUs (AMD EPYC).", "r²SCAN with spin–orbit coupling Fermi sheets at 295 K, for the sum over their triangles, in our DFT code (6 atoms): 207 s on 32 vCPUs (AMD EPYC)."]}